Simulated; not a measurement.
{"formula": "SnS", "space_group": "Pnma", "property": "core-level shift in X-ray photoemission", "of": {"line": "Sn 3d", "reference": "white tin, in space group 141"}, "method": {"name": "r²SCAN without spin–orbit coupling, with a core electron taken out of one atom in a supercell of 64 atoms, and the valence electrons relaxed (ΔSCF). Our own script subtracts the reference crystal's result", "program": "VASP 6.6.1, with our DFT code and pydefect 0.10.1 for a charged supercell's images", "known_error": "In our tests on 31 lines of mostly covalent crystals with a gap and no oxygen or halogen, it missed the measured shifts by 0.3 eV on average, usually too high, and by about 0.9 in diamond, AlN and ZnS, while in ionic oxides most shifts were about 1 eV too high."}, "notes": ["The hole leaves the supercell charged. The screening part includes a correction of +0.14 eV for its periodic images, with the electrons' permittivity of 11.4 to 13.3 that our DFT code gives in r²SCAN.", "Counted from the valence band's top, as the known error's measurements of such crystals are too, a shift tells as much of that top as of the atom's charge. Counted from the Fermi level, as most spectra are, the line would lie higher by up to that top's real distance from the conduction band. The top is r²SCAN's, whose error differs between kinds of state, so a small shift between two crystals with unlike tops may be the functional's.", "A positive shift is a higher binding energy than the reference's. The initial-state part is from the level's depth in the ground state, and the screening part is positive where the hole is screened less well than in the reference. Satellites, vibrations and surfaces are left out.", "The level's depth is from the crystal's own cell, and the screening part from two runs of the supercell with the same settings, with the hole and without. There the hole's atom is a species of its own, and the others may have softer PAW files.", "The reference was calculated at its measured structure."], "caution": "The crystal's structure or ground state is in some doubt; see the notes after the results.", "structure": {"cell": {"a": 11.176, "b": 3.956, "c": 4.444}, "sites": [["Sn", "4c", 0.1186, 0.25, 0.1289], ["S", "4c", 0.3501, 0.25, 0.0154]], "relaxed_in": "r²SCAN+rVV10", "starting_structure": "a measured one from the Crystallography Open Database"}, "values": {"binding_energy_from_the_valence_band_top_eV": 485.58, "binding_energy_shift_eV": 0.68, "initial_state_part_eV": -0.19, "screening_part_eV": 0.87, "counted_from": "the valence band's top", "reference_counted_from": "the Fermi level"}, "ground_state": {"method": "r²SCAN+rVV10", "program": "our DFT code", "energy_above_hull_meV_per_atom": 0, "magnetic_order": "none"}, "notes_on_the_results": {"notes": ["The remaining notes are on the crystal's structure and ground state.", "At its size, the gap in r²SCAN+rVV10 is typically 20 to 40% too narrow, by our tests, and can be under half the real one."]}, "run_times": {"this_property": ["Our DFT code, r²SCAN DFPT permittivity and Born charges with their ground state (8 atoms, 100 k-points, 440-point k-mesh for the density and further k-points of its own for the field's response): 54 s on 16 vCPUs (AMD EPYC).", "pydefect, image-charge correction: 2 s on 4 vCPUs (AMD EPYC).", "Its runs, timed or not, include those on its reference."]}}